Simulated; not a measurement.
{"formula": "LaZnGa", "space_group": "P6_3/mmc", "property": "relaxed structure and formation energy", "method": {"name": "r²SCAN", "program": "dft", "known_error": "On alloys and other crystals with few anions or none in our tests, it missed measured formation enthalpies by 0.05 eV per atom and volumes by 1.5% on average."}, "notes": ["A learned potential took the relaxation's first steps, and DFT finished it. No distortion of lower symmetry was looked for, except any that an order of spins or orbitals brings, so the crystal may be unstable against one.", "The hull is built from a list of measured and predicted phases of these elements, in the same method. Most of those were relaxed by a learned potential and then loosely by DFT, which in a few left the potential's cell as it was.", "The states at the Fermi level are averaged over about 0.1 eV.", "The formation energy is relative to double hcp La, hcp Zn and α-Ga.", "A real form can lie above another if it is made at high pressure or temperature. DFT can also misrank two forms, as r²SCAN puts rutile above anatase, and hcp Co above bcc."], "values": {"formation_energy_eV_per_atom": -0.603, "energy_above_hull_meV_per_atom": 24, "cohesive_energy_eV_per_atom": 3.35, "band_gap_eV": 0.0, "states_at_fermi_level_per_eV_per_atom": 0.39, "unenhanced_sommerfeld_coefficient_mJ_per_K2_per_mol_of_atoms": 0.91, "density_g_per_cm3": 6.47, "volume_Å3_per_atom": 23.45, "magnetic_order": "none", "dimensions_of_bonding": 3, "is_polar": false, "nearest_neighbours_Å": {"Zn–Ga": 2.59, "La–Zn": 3.28}, "neighbours": {"La": "6 Zn at 3.28 Å, 6 Ga at 3.28 Å and 2 La at 4.03 Å", "Zn": "3 Ga at 2.59 Å and 6 La at 3.28 Å", "Ga": "3 Zn at 2.59 Å and 6 La at 3.28 Å"}, "lowest_mixture_of_other_formulas": [{"formula": "LaGa2", "space_group": "P6/mmm", "share_of_atoms": 0.5, "formation_energy_eV_per_atom": -0.819, "structure_is_from": "the Materials Project"}, {"formula": "LaZn2", "space_group": "Imma", "share_of_atoms": 0.5, "formation_energy_eV_per_atom": -0.4, "structure_is_from": "the Materials Project"}], "energy_above_that_mixture_meV_per_atom": 7}, "structure": {"cell": {"a": 4.492, "c": 8.051}, "sites": [["La", "2a", 0, 0, 0], ["Zn", "2c", "1/3", "2/3", 0.25], ["Ga", "2d", "1/3", "2/3", 0.75]], "relaxed_in": "r²SCAN", "before_relaxation": {"source": "a calculated one from the Materials Project", "space_group": "P6_3/mmc", "cell": {"a": 4.492, "c": 8.047}, "sites": [["La", "2a", 0, 0, 0], ["Zn", "2c", "1/3", "2/3", 0.25], ["Ga", "2d", "1/3", "2/3", 0.75]]}}, "notes_on_the_results": {"notes": ["The crystal lies 24 meV per atom above another structure of this formula, one built by analogy with a form of ErZnGa, in space group P6_3mc. That structure has a formation energy of −0.627 eV per atom and 23.2 Å³ per atom, and is listed with 6 atoms in its primitive cell. On its own mesh of k-points, that structure's gap is zero in r²SCAN.", "The relaxed crystal is itself among the listed phases, one from the Materials Project, and the Materials Project or the COD lists a sample in its space group.", "No lower state came from starting with parallel or opposed spins."]}, "run_times": {"relaxation_and_ground_state": ["r²SCAN single point, 9 runs: from 4 s (6 atoms, 384 k-points, light settings) to 40 s (12 atoms, 192 k-points, spin-polarised, light settings) on 4 vCPUs, summing to 2.2 min.", "r²SCAN single point, 2 runs (12 atoms, 160 k-points, spin-polarised, light settings): 14 to 16 s each on 16 vCPUs (AMD EPYC).", "r²SCAN relaxation (6 atoms, 405 k-points, 6 steps): 23 s on 4 vCPUs (AMD EPYC).", "r²SCAN single point with band energies (6 atoms, 405 k-points, bands at 147 k-points): 11 s on 4 vCPUs (AMD EPYC).", "Together these used 19 vCPU-minutes."]}}